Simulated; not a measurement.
{"formula": "Ca2ScSbO6", "space_group": "P2_1/c", "property": "point defect", "of": {"defect": "Ca on Sc's site"}, "method": {"name": "HSE06 supercell at one k-point, with the atoms held where r²SCAN left them after a search in PBEsol, and corrected for its size", "program": "VASP 6.6.1, with our DFT code for the band gap and the permittivities, and pydefect 0.10.1 for the correction", "known_error": "This sort of defect wasn't checked systematically, but donors' levels deeper than 0.1 eV were 0.3 eV from measured ones on average, and anion vacancies' 0.5 eV; it binds localised holes less deeply than our study in r²SCAN, by up to 2 eV in the widest gaps."}, "notes": ["Charges from +3 to −1 were calculated, in a supercell of 80 atoms whose images lie 11.0 Å apart. There, at one mean-value k-point, away from Γ, VASP relaxed 19 defect structures with PBEsol, and then, with r²SCAN, the best at each charge that the defect held. A relaxation stops, often at its first step in the second functional, once it is predicted to gain under 4 meV more in the first or 8 meV in the second, and that gain is counted. One that runs out of steps may have up to 50 meV left. The size correction (after Kumagai and Oba) uses a static permittivity of 16 to 21 by axis.", "VASP then ran HSE06 on three of the defect's structures and on the perfect cell, with the atoms held. Those are the states that were stable in r²SCAN or might become so, and the hybrid hasn't tested any other charge. The valence-band top is the perfect cell's highest level, moved by r²SCAN's step from its k-point to the true top, and the gap of 5.8 eV is HSE06's by our DFT code. These values leave out spin–orbit coupling, which hardly changes the ground state's gap.", "This Ca has no valence electron left to give once the defect's charge is −1, so at +1 the further holes are on the host's atoms. Only the nearest neighbours are listed, so longer bonds may be left out.", "The remaining notes are on the crystal's structure and ground state.", "The gap in r²SCAN is typically 20 to 30% too narrow, by our tests."], "caution": "Some of these results are doubtful; see the notes after them.", "structure": {"cell": {"a": 5.49, "b": 5.643, "c": 9.582, "beta": 124.96}, "sites": [["Ca", "4e", 0.2624, 0.05, 0.7497], ["Sc", "2a", 0, 0, 0], ["Sb", "2d", 0.5, 0, 0.5], ["O", "4e", 0.1615, 0.0329, 0.2574], ["O", "4e", 0.2583, 0.6974, 0.049], ["O", "4e", 0.3582, 0.211, 0.0519]], "relaxed_in": "r²SCAN", "starting_structure": "a calculated one from the Materials Project"}, "values": {"host_band_gap_eV": 5.78, "stable_charges": [1, -1], "further_charges_may_be_stable": true, "transition_levels": [{"charges": "+1/-1", "above_valence_band_eV": 0.68, "below_conduction_band_eV": 5.11}]}, "ground_state": {"method": "r²SCAN", "program": "our DFT code", "energy_above_hull_meV_per_atom": 0, "magnetic_order": "none"}, "notes_on_the_results": {"notes": ["As the Fermi level rises through the gap, the defect's charge goes from +1 to −1. (+1/−1) lies 0.68 eV above the valence-band top and 5.11 eV below the conduction-band bottom. It takes more than one electron at once, but there the charge 0 lies 0.03 eV higher, so near that a negative U isn't shown.", "Counting from the valence-band top, the study from r²SCAN's energies, in the same gap, has (+1/0) unsettled at 0.03 eV; (0/−1) at 1.07 eV. That study's energy at a charge of 0 isn't plain r²SCAN's, whose self-interaction tends to spread a carrier. The trapped hole's energy is taken from its orbital, as calculated in the same structure without that carrier.", "At a charge of −1, it has 6 O at 2.22 Å, where Sc had 6 O at 2.10 Å. At a charge of +1, it has 6 O at 2.13 to 2.24 Å, where Sc had 6 O at 2.10 Å, and one O atom has moved 1.1 Å off its site, and two O have formed a bond of 1.51 Å.", "At a charge of +1, HSE06 leaves a force of 1.0 eV/Å, net of any in the perfect cell, on an atom, so that state might gain up to some tenths of an eV by relaxing. With self-interaction taken out, the study in r²SCAN traps a hole 1.07 eV from the valence-band top, at a charge of 0. Methods can differ by half an eV or more on such a carrier, even on one structure.", "HSE06 often makes so wide a gap too narrow, by a few tenths of an eV or, in the widest, by over 2 eV, so levels may lie further from one edge or both than is given, and one just inside the true gap may be missed."]}, "run_times": {"this_property": ["Our DFT code, r²SCAN single point (20 atoms, 36 k-points): 13 s on 4 vCPUs (AMD EPYC).", "Our DFT code, HSE06 single point with band energies (20 atoms, 24 k-points, bands at 1 k-point): 56 s on 16 vCPUs (AMD EPYC).", "Our DFT code, r²SCAN single point with band energies (20 atoms, 72 k-points, bands at 4 k-points): 20 s on 4 vCPUs (AMD EPYC).", "Our DFT code, r²SCAN DFPT Γ-point phonons, permittivity and Born charges with their ground state (20 atoms, 36 k-points, further k-points of its own for the field's response): 42 s on 16 vCPUs (AMD EPYC).", "pydefect, finite-size charge corrections, 26 runs: 2 to 4 s each on 4 vCPUs, summing to 68 s.", "Its runs, timed or not, include those on the perfect crystal, and the semilocal search for the defect's structures."]}}